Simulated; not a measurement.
{"material": "amorphous Si₉₀N₁₀ at 2.263 g/cm³", "family": "covalent amorphous films", "design": {"base": "Si", "second": "N", "second_percent": 10, "third": null, "third_percent": 0, "fourth": null, "fourth_percent": 0, "packing": 94}, "nominal_atomic_percent": {"N": 10.0, "Si": 90.0}, "method": "One cell of this glass, which learned potentials quenched from the melt and DFT then relaxed. One cell's values scatter about the glass's. Springs hindered gas molecules from forming while it was hot, and where there is Si they also hinder any O from bonding to C or H. The density is an input. So fast a quench leaves far more dangling bonds than a real film has, and the composition may really crystallise or unmix. VASP then calculated the cells in r²SCAN+rVV10 at one k-point, without spin. A cell counts as relaxed if no force is over 0.15 eV/Å. A learned potential proposes how the ions follow a strain or a field, and directions in which it slides are pinned. That can leave one cell's modulus a fifth too high. The moduli are Voigt's averages, an upper bound. Neighbours are counted within 0.4 Å of the sum of their covalent radii but not across four-membered rings, and their means are over the atoms other than hydrogen. The mean bond length averages each kind of bond's median, and leaves out bonds to hydrogen. The formation energy is from the elements' crystals and molecules, whose runs had their own cutoff and k-meshes, with no correction. The electrons' responses are plain r²SCAN's. The spectrum is of independent electrons on a finer mesh, with the empty bands raised by HSE06's shift. The index is at 633 nm, from ε∞ in a finite field, with that spectrum's dispersion. A defect's absorption can pull a cell's index below √ε∞.", "check_against_measurements": {"summary": "Against measurements on deposited films, at their measured densities, this method's mean error, and its root-mean-square error in a change, were: Young's modulus 15% high and 31% (9 cases, and 4 with no value); index 31% high and 76% (10 cases, and 7 with no value); dielectric constant κ 4% low and 23% (13 cases, and 1 with no value). Over amorphous materials of all sorts, they were 1% high and 2% for 50 bond lengths, and 1% high and 13% for 53 coordination numbers. The index did no better than predicting no change. No formation energy or thermal conductivity was compared.", "properties": {"Young's modulus": {"bar": "missed, with an error in a change of 31%, against a bar of 22% and 143% for predicting no change", "least_change_taken_as_resolved": "37%"}, "dielectric constant κ": {"bar": "missed, with an error in a change of 23%, against a bar of 15% and 40% for predicting no change", "least_change_taken_as_resolved": "27%"}, "mean bond length": {"bar": "missed, with an error in a change of 2.7% among films, against a bar of 2% and 22% for predicting no change", "least_change_taken_as_resolved": "4%"}, "mean coordination number": {"bar": "missed, with an error in a change of 13% (15% among films), against a bar of 10% and 69% for predicting no change", "least_change_taken_as_resolved": "17%"}}, "failed": {"refractive index": "an error in a change of 76%, against a bar of 3.5% and 18% for predicting no change"}}, "atoms_in_the_cell": {"N": 10, "Si": 90}, "density_g_per_cm3": 2.263, "youngs_modulus_gpa": 115.203, "mean_coordination": 3.86, "mean_bond_length_angstrom": 2.287, "formation_energy_ev_per_atom": 0.127, "pressure_gpa": -2.94, "bulk_modulus_gpa": 70.608, "shear_modulus_gpa": 46.904, "hse06_gap_between_levels_at_gamma_ev": 0.347, "failures": ["It gave no response to a field. Its gap in r²SCAN is under 0.25 eV, which is too narrow for a finite field."], "structure_from_the_learned_potential": {"cubic_cell_side_angstrom": 12.509, "positions_angstrom": {"N": [[11.463, 6.457, 3.256], [6.279, 12.258, 0.658], [4.871, 6.893, 1.406], [5.478, 4.307, 1.796], [5.529, 10.591, 8.785], [1.261, 8.543, 10.153], [2.73, 10.144, 8.355], [0.531, 8.544, 7.556], [10.348, 2.79, 8.042], [3.07, 7.331, 8.037]], "Si": [[9.978, 3.882, 0.079], [10.677, 7.31, 10.026], [7.95, 10.464, 3.967], [8.397, 7.417, 9.373], [4.873, 5.142, 9.706], [8.32, 5.917, 7.454], [0.134, 3.826, 0.489], [3.948, 6.989, 4.837], [3.158, 5.567, 11.43], [5.614, 9.845, 7.171], [11.632, 5.629, 8.742], [5.677, 2.616, 2.303], [0.25, 2.99, 5.48], [2.195, 1.919, 2.995], [7.148, 12.14, 5.467], [10.972, 9.352, 5.106], [3.969, 10.525, 9.564], [8.735, 9.759, 9.511], [5.568, 7.096, 3.048], [6.241, 9.335, 2.898], [9.813, 11.948, 0.19], [1.156, 10.544, 1.334], [4.136, 5.315, 1.143], [0.077, 9.959, 10.292], [8.894, 12.07, 2.44], [0.17, 0.323, 8.504], [3.816, 1.63, 1.393], [0.501, 8.319, 0.725], [10.357, 10.094, 11.267], [6.84, 6.21, 10.761], [2.979, 12.3, 10.868], [4.437, 10.798, 3.422], [2.905, 5.533, 8.037], [7.343, 0.97, 8.716], [1.224, 11.539, 5.269], [8.904, 1.678, 12.37], [8.53, 4.392, 10.71], [12.25, 12.361, 0.523], [0.656, 12.195, 10.747], [9.157, 7.641, 1.446], [5.717, 7.599, 12.494], [0.184, 1.876, 1.777], [11.41, 11.684, 5.104], [12.145, 2.606, 7.803], [5.411, 3.749, 6.315], [3.353, 2.035, 11.54], [10.442, 4.99, 3.469], [2.131, 10.255, 3.515], [4.718, 12.027, 1.431], [1.885, 8.035, 4.259], [0.983, 4.273, 8.984], [1.685, 3.728, 11.181], [4.574, 7.633, 7.05], [11.75, 5.91, 6.378], [5.1, 2.824, 10.164], [0.539, 6.939, 2.643], [3.636, 0.591, 6.787], [5.249, 1.947, 7.927], [2.014, 11.552, 7.524], [8.89, 5.256, 1.722], [9.604, 6.106, 5.425], [10.762, 12.188, 7.319], [9.726, 4.338, 8.646], [4.921, 11.531, 5.603], [7.29, 9.068, 0.806], [9.871, 10.05, 7.437], [4.072, 9.02, 11.477], [11.61, 8.934, 8.484], [3.431, 4.855, 5.724], [1.95, 8.584, 8.522], [8.34, 1.628, 5.278], [7.404, 2.331, 10.617], [6.693, 3.193, 4.411], [6.771, 5.03, 2.811], [10.833, 8.074, 12.316], [11.37, 2.729, 3.575], [1.932, 3.979, 4.125], [3.207, 10.84, 0.175], [9.285, 1.498, 7.45], [1.967, 1.233, 5.209], [5.975, 5.685, 7.537], [7.854, 10.031, 6.282], [7.283, 0.998, 1.439], [6.931, 11.265, 9.66], [10.194, 7.687, 3.652], [0.244, 8.009, 5.93], [10.099, 0.826, 3.949], [7.266, 11.215, 12.143], [1.726, 5.057, 2.031], [2.092, 7.787, 11.513]]}}, "structure_relaxed_by_dft": {"cubic_cell_side_angstrom": 12.509, "positions_angstrom": {"N": [[11.444, 6.49, 3.28], [6.224, 12.279, 0.631], [4.857, 6.912, 1.41], [5.427, 4.32, 1.811], [5.557, 10.585, 8.756], [1.265, 8.557, 10.155], [2.763, 10.144, 8.357], [0.556, 8.568, 7.571], [10.383, 2.803, 8.025], [3.083, 7.323, 8.032]], "Si": [[9.937, 3.889, 0.081], [10.668, 7.273, 10.128], [7.936, 10.508, 3.942], [8.403, 7.418, 9.414], [4.817, 5.101, 9.694], [8.338, 5.946, 7.47], [0.132, 3.867, 0.495], [3.946, 6.973, 4.835], [3.138, 5.537, 11.436], [5.653, 9.826, 7.149], [11.639, 5.684, 8.766], [5.64, 2.627, 2.301], [0.306, 2.794, 5.44], [2.223, 1.94, 3.005], [7.167, 12.184, 5.484], [10.99, 9.409, 5.1], [4.01, 10.511, 9.559], [8.735, 9.752, 9.535], [5.564, 7.12, 3.06], [6.233, 9.359, 2.884], [9.851, 11.963, 0.2], [1.167, 10.547, 1.34], [4.106, 5.34, 1.159], [0.048, 9.958, 10.292], [8.874, 12.108, 2.408], [0.182, 0.328, 8.513], [3.79, 1.607, 1.382], [0.492, 8.321, 0.754], [10.363, 10.114, 11.288], [6.833, 6.195, 10.764], [3.028, 12.266, 10.877], [4.444, 10.81, 3.423], [2.872, 5.527, 7.995], [7.367, 0.957, 8.67], [1.171, 11.407, 5.283], [8.899, 1.632, 12.346], [8.54, 4.397, 10.684], [12.302, 12.384, 0.53], [0.697, 12.171, 10.75], [9.135, 7.671, 1.464], [5.705, 7.611, 12.491], [0.223, 1.909, 1.781], [11.358, 11.749, 5.109], [12.179, 2.628, 7.752], [5.393, 3.722, 6.33], [3.355, 2.007, 11.537], [10.41, 5.01, 3.491], [2.157, 10.219, 3.513], [4.685, 12.011, 1.427], [1.882, 8.017, 4.286], [0.978, 4.29, 8.98], [1.674, 3.697, 11.18], [4.593, 7.632, 7.051], [11.767, 5.953, 6.414], [5.115, 2.795, 10.167], [0.527, 6.951, 2.67], [3.62, 0.554, 6.745], [5.233, 1.899, 7.921], [2.009, 11.524, 7.509], [8.865, 5.286, 1.725], [9.621, 6.153, 5.453], [10.764, 12.177, 7.342], [9.754, 4.351, 8.631], [4.964, 11.526, 5.594], [7.288, 9.1, 0.777], [9.91, 10.038, 7.488], [4.062, 8.987, 11.453], [11.615, 8.842, 8.525], [3.423, 4.835, 5.711], [1.971, 8.594, 8.528], [8.352, 1.668, 5.257], [7.439, 2.315, 10.588], [6.671, 3.194, 4.404], [6.752, 5.057, 2.794], [10.825, 8.11, 12.362], [11.382, 2.751, 3.566], [1.899, 3.972, 4.146], [3.212, 10.789, 0.178], [9.314, 1.507, 7.429], [1.93, 1.078, 5.135], [5.983, 5.671, 7.55], [7.914, 10.091, 6.272], [7.242, 1.018, 1.414], [6.94, 11.265, 9.653], [10.188, 7.743, 3.642], [0.236, 8.008, 5.962], [10.083, 0.874, 3.896], [7.241, 11.264, 12.112], [1.696, 5.068, 2.06], [2.069, 7.772, 11.521]]}}, "run_times": ["melt and quenches on learned NEPs in LAMMPS, and an anneal on PET-MAD-S 1.6, 6 runs (100 atoms): 2,478 to 3,132 s each on 4 vCPUs (AMD EPYC, Intel Xeon).", "r²SCAN+rVV10 relaxation in VASP, 6 runs (100 atoms): 254 to 1,495 s each on 16 vCPUs (AMD EPYC, Intel Xeon).", "a step, with no result, 4 runs: 72 to 100 s each on 16 vCPUs (AMD EPYC, Intel Xeon).", "r²SCAN+rVV10 elastic constants in VASP, 6 runs (100 atoms): 699 to 1,389 s each on 16 vCPUs (AMD EPYC, Intel Xeon).", "HSE06 levels in VASP, 4 runs (100 atoms): 93 to 334 s each on 16 vCPUs (AMD EPYC, Intel Xeon).", "r²SCAN optical spectrum in VASP, 4 runs (100 atoms): 391 to 582 s each on 16 vCPUs (AMD EPYC, Intel Xeon)."]}